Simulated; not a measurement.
{"formula": "CsYVBr6", "space_group": "P312", "property": "relaxed structure and formation energy", "method": {"name": "r²SCAN+U+rVV10 (U = 1 eV on V)", "program": "dft", "known_error": "On oxides and halides with a U in our tests, it missed measured formation enthalpies by 0.03 eV per atom and volumes by 2% on average. Its competing phases and elements may have used any of our builds. Put on one zero, their energies agreed within 0.13 meV per atom in nine of ten, but about one magnetic run in fifty ended in another state."}, "notes": ["A learned potential took the relaxation's first steps, and DFT finished it. No distortion of lower symmetry was looked for, except any that an order of spins or orbitals brings, so the crystal may be unstable against one.", "The hull is built from a list of measured and predicted phases of these elements, in the same method. Most of those were relaxed by a learned potential and then loosely by DFT, which in a few left the potential's cell as it was.", "The energies of the metals with a U, and of O₂, F₂ and Cl₂, each have a shift that is fitted to measured formation enthalpies.", "Our list of phases has no other structure of this formula, so none was compared.", "In our tests on five chlorides and bromides, the gap in r²SCAN with a U was up to 1.5 eV too narrow.", "r²SCAN+U+rVV10 can choose the wrong magnetic order, or give one to a crystal that really has none."], "caution": "Some of these results are doubtful; see the notes after them.", "values": {"formation_energy_eV_per_atom": -1.799, "energy_above_hull_meV_per_atom": 51, "band_gap_eV": 3.15, "gap_is_direct": false, "least_direct_gap_eV": 3.2, "density_g_per_cm3": 3.64, "volume_Å3_per_atom": 38.1, "magnetic_order": "ferromagnetic", "kind_of_order_is_decided_in_this_method": false, "net_moment_μB_per_formula_unit": 3.0, "dimensions_of_bonding": 3, "is_polar": false, "nearest_neighbours_Å": {"V–Br": 2.66, "Y–Br": 2.79, "Cs–Br": 3.56}, "neighbours": {"Cs": "6 Br at 3.56 Å [CsBr₆ octahedron, angles 75 to 106°]", "Y": "6 Br at 2.79 Å [YBr₆ octahedron, angles 83 to 95°]", "V": "6 Br at 2.66 Å [VBr₆ octahedron, angles 88 to 95°]", "Br": "1 V at 2.66 Å, 1 Y at 2.79 Å and 1 Cs at 3.56 Å"}, "lowest_mixture_of_other_formulas": [{"formula": "CsY2Br7", "space_group": "Pnma", "share_of_atoms": 0.556, "formation_energy_eV_per_atom": -2.16, "structure_is_by_analogy": true}, {"formula": "CsVBr3", "space_group": "P6_3/mmc", "share_of_atoms": 0.278, "formation_energy_eV_per_atom": -1.617, "structure_is_from": "the Materials Project"}, {"formula": "VBr2", "space_group": "P-3m1", "share_of_atoms": 0.167, "formation_energy_eV_per_atom": -1.209, "structure_is_from": "the Materials Project"}], "energy_above_that_mixture_meV_per_atom": 51}, "structure": {"cell": {"a": 6.955, "c": 8.186}, "sites": [["Cs", "1a", 0, 0, 0], ["Y", "1d", "1/3", "2/3", 0.5], ["V", "1f", "2/3", "1/3", 0.5], ["Br", "6l", 0.3685, 0.0146, 0.3083]], "relaxed_in": "r²SCAN+U+rVV10 (U = 1 eV on V)", "before_relaxation": {"source": "a calculated one from the Alexandria database", "space_group": "P312", "cell": {"a": 7.068, "c": 8.316}, "sites": [["Cs", "1a", 0, 0, 0], ["Y", "1d", "1/3", "2/3", 0.5], ["V", "1f", "2/3", "1/3", 0.5], ["Br", "6l", 0.3764, 0.0171, 0.311]]}}, "notes_on_the_results": {"notes": ["The lowest orders that were compared lie within 1 meV per magnetic atom of each other, so in this method the crystal would order only below about 10 K, if at all, unless other pairs of spins couple more strongly.", "Through its 6 Br, Y shares edges with 3 V. Through its 6 Br, V shares edges with 3 Y. That count leaves out Cs.", "The formation energy is relative to bcc Cs, hcp Y (ferromagnetic in r²SCAN+rVV10, unlike the real metal; the moments lower that metal by about 40 meV per Y atom), V's fitted energy and solid Br₂.", "The magnetic order is undecided, since the lowest states are too close to rank with confidence.", "Occupations of the d shells' natural orbitals, out of 1 for each spin, with U = 1 eV on V: V, majority 0.99 × 3, 0.16 × 2 and minority 0.13 × 2, 0.03 × 3.", "The band gap is indirect, from M to a point near k = (0.33, 0.33, 0.38). Both edges of the gap belong to the majority spin. The least direct gap within one spin lies at a point near k = (0.29, 0.26, 0.33). Here k is in the reciprocal axes of the conventional cell."]}, "run_times": {"relaxation_and_ground_state": ["The learned potential PET-OMat, first guess at the structure, which DFT may not use (9 atoms): 8 s on 4 vCPUs (AMD EPYC).", "r²SCAN+U+rVV10 single point, 3 runs (9 atoms, spin-polarised): from 18 s (48 k-points) to 29 s (4×4×4 k-mesh, light settings) on 4 vCPUs (Intel Xeon), summing to 67 s.", "r²SCAN+U+rVV10 single point, 3 runs (18 atoms, spin-polarised, light settings): from 11 s (32 k-points) to 14 s (24 k-points) on 16 vCPUs, summing to 36 s.", "r²SCAN+U+rVV10 relaxation, 3 runs (spin-polarised): from 12 s (9 atoms, 48 k-points, 5 steps) to 24 s (18 atoms, 75 k-points, 2 steps) on 16 vCPUs (Intel Xeon), summing to 53 s.", "r²SCAN+U+rVV10 single point (9 atoms, 48 k-points, light settings): 38 s on 4 vCPUs (Intel Xeon).", "r²SCAN+U+rVV10 single point with band energies, 3 runs (9 atoms, 150 k-points, spin-polarised): from 16 s (bands at 19 k-points) to 23 s (bands at 40 k-points) on 16 vCPUs (Intel Xeon), summing to 57 s.", "Together these used 46 vCPU-minutes."]}}